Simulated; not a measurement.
{"title": "A matched pair for the selective deposition of Mo: Mo(cht)(CO)₃, with BuPO₃H₂ as the inhibitor, on W(110) and on SiO₂", "precursor": "Mo(cht)(CO)₃ [tricarbonyl(cycloheptatriene)molybdenum]", "inhibitor": "BuPO₃H₂ [butylphosphonic acid]", "co-reactant": "H₂ [hydrogen]", "series": ["Selective deposition: each precursor, after BuPO₃H₂ [butylphosphonic acid], on two surfaces. The first is bare W(110), and the second is amorphous SiO₂ with 4.1 OH per nm²"], "method": "Plane-wave PAW DFT, on periodic slabs. Learned potentials quenched any glass and proposed the poses and paths, and r²SCAN+rVV10 refined the lowest, so it gives the structures, bond lengths and charges. The other functionals' energies are single points on those structures, with hybrids only where the slab has a gap. A lower pose or path may exist, and only a few sorts of first reaction were searched. On a layer those were up to three sorts at what is left of the surface, and one attack on the inhibitor.", "known_errors": "Such calculations failed our test of whether they predict a measured selectivity. A kinetic rule, which we fixed beforehand, turned their energies into a call of growth on one surface, on the other, or with no selectivity. It was right for 22 of 50 published cases (44%), where always saying “no selectivity” is right for 25. Of the 25 selective cases it got 6 and had 3 backwards, and it called 9 of the other 25 selective. Where all the functionals agreed it was right for 19 of 38. On 24 further cases it got 11, as does that same guess. This tests the slabs, the energies and that rule together, and says nothing of any one energy's accuracy. The simpler comparisons of rates that are given here weren't tested themselves, and neither they nor the methods' agreement should be read as a forecast of whether or where a film grows. Each surface is one small, ideal patch, which is taken to stay as it is. A rate is that of the most reactive site that was found, however scarce, so a face with few such sites can seem as reactive as one with many. Steps, grain boundaries, dirt, later reactions, the precursor's decomposition in the gas and the growth of nuclei are left out, so a ratio of first steps' rates isn't a film's selectivity. This method's transition states missed our check against measurements: r²SCAN+rVV10 put 18 of 19, mostly of small molecules on silicon and metals, lower against the gas than experiments do, and was off by 0.38 eV on average (76% of their mean size, or 3.7 decades in a rate at 250 °C), and rev-vdW-DF2 by 0.30 eV (59%). A second check judged r²SCAN+rVV10's mean errors by pass marks that we fixed beforehand. Its measurements are mostly of small molecules, and its desorptions mostly of weakly bound ones, near 200 K. The 55 free-energy barriers to desorption from metals were 22% off, mostly too high, which passes, but is no better than guessing one value for all (rev-vdW-DF2 was 30% off, mostly too low, and misses). Without Au and Ag r²SCAN+rVV10's error is 32%, which would miss. The 31 on bare oxides and graphite were 18% off, which passes (rev-vdW-DF2 was 29% off, and misses). The 20 prefactors of desorption were 1.5 decades off, mostly too high, which only just passes, but is no better than guessing one value for all. The 16 free-energy barriers to a first reaction on metals were 26% off, mostly too low, which misses (rev-vdW-DF2 was 26% off, mostly too low, and misses). The 14 free-energy barriers to a layer's decomposition on metals were 51% off, mostly too high, which misses, and is no better than guessing one value for all (rev-vdW-DF2 was 50% off, and misses). The worst was four times too high, in a perfect layer that left its fragments no free site, and 3 more layers gave no value. The 10 chances that a precursor reacts at a collision were 4.2 decades off, too high in 8, which misses, and is no better than guessing one value for all (rev-vdW-DF2 was 4.0 decades off, too high in 8, and misses). About half of those references are our estimates from the dose that saturates a face, whereas the calculation is for its best site. The 12 chances that H₂ or CH₄ reacts at a collision with a metal were 1.6 decades off, too high in 12, which passes (rev-vdW-DF2 was 1.0 decades off, too high in 10, and passes). The 43 full layers' densities were 27% off, which misses. On metals the outcome was right for 42 of 43 molecules that react on heating, and 18 of 27 that leave whole, which misses. Another 5 of its slowest cases hadn't ended. No rate was checked for a precursor of Mo, Ru or Hf, on a native oxide, or for any precursor on a layer. The SiO₂ slab isn't in its lowest form. The values here count from the slab as it was prepared, unless they say otherwise.", "definitions": "Energies are electronic ones, in eV, with no zero-point term. A binding energy, a top and a reaction energy count from the surface and the molecule apart, and are negative where they lie lower. A reaction's top is its highest saddle, or what stands in for one, and its products may lie higher still. Its barrier is that top above the whole molecule's bound state, as it's given. No barrier was searched between that state and the gas or a path's start, so the desorption barrier is taken as the binding's size. A reaction's values are those of the site where its path was followed, and its product may lie lower at another. A table of the fastest reaction's rates takes each method's own fastest at each temperature. But on a layer each reaction's way in from the gas was followed too, and gives the top where it's the harder step. A layer's loss counts from the intact layer, with any co-reactant apart. It's that of one of the better-held molecules, so a weaker one may go sooner, and the last ones later. A method that has no value for it is given r²SCAN+rVV10's in the fates. Those and the uptakes are a freshly dosed layer's, before any co-reactant. A star marks what is bound to the surface, and ·H a molecule or ligand that has taken up a hydrogen.", "rates": {"about": "Rates are by transition-state theory, from each named method's energies on r²SCAN+rVV10's structures, with a value for each temperature. The spread is the range of the methods' logarithms. rev-vdW-DF2 and optB88-vdW are close kin, so their agreement shows little. Gases are ideal, with their translation, rigid rotation, symmetry number and spin. Calculated vibrations are r²SCAN+rVV10's harmonic ones, of the whole molecule and of the surface's light atoms that it engages. A small imaginary one counts as real, and any under 50 cm⁻¹ is raised to that. Estimated vibrations come from a rule of ours, which turns a gas's rigid motions into soft vibrations and is fitted to calculated ones, so their prefactors are only typical ones. On 919 calculated states, most of them outside that fit, it misses the free energy's thermal part by 12% on average (about 13-fold in a rate at 280 °C), and by far more with bulky ligands, so it's shifted to match a like calculated state where there is one. For a bulky precursor that is bonded or reacting on an insulator's layer, that shift instead comes from fits of ours to how tightly its structure is held, made on about 4,000 calculated states. With each face left out in turn, they miss those states' thermal part by 5% on average (about threefold in a rate at 250 °C). They're less sure in the most crowded states, and at a top that is no saddle. On a conductor's layer the same fits are used, and are less sure, since they were made on insulators. They're corrected there by half of their mean miss on the clean face, for that precursor or else for others. Every site is taken to cover 0.2 nm², to match the calculated one, to ignore its neighbours and to trap each molecule that strikes it while it's empty. Desorption follows from that by detailed balance. “At once” marks a constant over kT/h, about 10¹³ s⁻¹, where this theory fails and no spread is given. A reaction's rate is how fast an unreacted site is converted for good, if that were its only reaction. A product can fall back until its by-product leaves, or until a further step uses it up, which is assumed to take a second. Only the time that a site spends unreacted is counted, so a rate can exceed that step's. A layer's group that leaves as a molecule counts as lost only once it's in the gas. An H atom that splits off an arriving molecule on a metal is assumed not to return. The rate includes the wait for a molecule, so it can't exceed the collisions, and methods that all reach that limit may still differ on the barrier. Tunnelling, other conformers and a weakly bound molecule's free gliding are left out, so the spread isn't the whole error. These are single steps on an ideal face, and not rates of growth.", "celsius": [150, 250, 350], "pressures_Pa": {"precursor": 10, "inhibitor": 100, "co-reactant": 100}}, "surfaces": {"W(110)": {"is": "bare W(110)", "work_function_eV": {"r²SCAN+rVV10": 4.99}}, "SiO₂": {"is": "amorphous SiO₂ with 4.1 OH per nm²", "note": "This is one patch of 1.5 nm² of one glass, whose sites differ from each other and from other patches'. It has strained small rings, and hollows about 5 Å deep.", "slab's_band_edges_from_the_vacuum_eV": {"r²SCAN+rVV10": {"highest_filled": -8.15, "lowest_empty": -1.93}, "HSE06-D3(BJ)": {"highest_filled": -9.09, "lowest_empty": -1.75}}}}, "precursor_on_the_clean_surfaces": {"W(110)": {"doubts": ["Some of these results are doubtful; see the notes after them."], "whole_molecule": {"held_by": "4 bonds between its Mo and the face's W, 9 bonds between its C and the face's W and 3 bonds between its O and the face's W", "shortest_distances_Å": {"its Mo to the face's W": 2.71, "its C to the face's W": 2.13, "its O to the face's W": 2.07}, "its_most_stretched_bond": "Mo–C, by 55%", "bader_charge_of_the_bound_molecule_e": -2.95, "binding_energy_eV": {"r²SCAN+rVV10": -6.57, "rev-vdW-DF2": -5.75, "optB88-vdW": -5.32, "spread": "1.25 eV (19%)"}, "vibrations": "calculated", "desorption": {"log10_prefactor_per_second_at_250_C": 21.5, "log10_rate_constant_per_second": {"r²SCAN+rVV10": [-58.3, -43.1, -32.7], "rev-vdW-DF2": [-48.5, -35.1, -26.1], "optB88-vdW": [-43.4, -31.0, -22.6], "spread": [14.9, 12.1, 10.1]}}}, "fastest_reaction_by_r²SCAN+rVV10_at_250_C": {"equation": "Mo(cht)(CO)₃ → C₁₀H₇MoO₃* + H*, by C–H scission", "doubts": ["Some of these results are doubtful; see the notes after them."], "sort": "scission of one of its C–H bonds", "lengths_at_its_top_Å": {"C–H, parting": 1.54}, "bader_charge_of_the_gas's_atoms_at_its_end_e": -4.06, "reaction_energy_eV": {"r²SCAN+rVV10": -7.28, "optB88-vdW": -5.76}, "vibrations": "calculated", "log10_prefactor_per_second_at_250_C": 12.9, "notes_on_the_results": {"doubts": ["Its reaction energy is that of a lower form of the product, to which no way was calculated."]}}, "other_reactions": [{"equation": "Mo(cht)(CO)₃ → Mo(cht)(CO)₂* + CO*", "doubts": ["Some of these results are doubtful; see the notes after them."], "r²SCAN+rVV10": {"reaction_energy_eV": -6.89}, "notes_on_the_results": {"doubts": ["At 250 °C its product mostly falls back.", "Its reaction energy is that of a lower form of the product, to which no way was calculated."]}}], "notes_on_the_results": {"doubts": ["The bound molecule has a bond far longer than in the gas (Mo–C, by 55%), so it's only loosely called whole. Its binding, and the barriers that count from it, are those of a molecule that has already opened or partly come apart."]}}, "SiO₂": {"cell": "1.45 nm², 101 atoms before the gas, 1×1 k-points and 540 eV", "doubts": ["The loss of its triene wasn't among the sorts that were searched, and might be faster than any that is given."], "whole_molecule": {"held_by": "2 hydrogen bonds between its O and the face's H", "shortest_distances_Å": {"its O to the face's H": 1.8}, "its_most_stretched_bond": "Mo–C, by 3%", "bader_charge_of_the_bound_molecule_e": 0.03, "binding_energy_eV": {"r²SCAN+rVV10": -1.15, "rev-vdW-DF2": -1.04, "optB88-vdW": -1.39, "HSE06-D3(BJ)": -1.27, "ωB97M-V": -1.16, "spread": "0.35 eV (30%)"}, "vibrations": "calculated", "desorption": {"log10_prefactor_per_second_at_250_C": 19.2, "log10_rate_constant_per_second": {"r²SCAN+rVV10": [6.8, 9.2, 10.8], "rev-vdW-DF2": [8.1, 10.3, 11.7], "optB88-vdW": [4.0, 6.9, 8.8], "HSE06-D3(BJ)": [5.3, 8.0, 9.8], "ωB97M-V": [6.7, 9.1, 10.7], "spread": [4.1, 3.4, 2.9]}}}, "fastest_reaction_by_r²SCAN+rVV10_at_250_C": {"equation": "O–H* + Mo(cht)(CO)₃ → O–Mo(CO)₃(cht·H)*", "doubts": ["Some of these results are doubtful; see the notes after them."], "sort": "addition of the face's O–H to its cht ligand and its Mo", "lengths_at_its_top_Å": {"O–H, parting": 1.39, "H–C, forming": 1.4, "Mo–O, forming": 3.32}, "bader_charge_of_the_gas's_atoms_at_its_end_e": 0.75, "reaction_energy_eV": {"r²SCAN+rVV10": -1.12, "rev-vdW-DF2": -1.01, "optB88-vdW": -1.33, "HSE06-D3(BJ)": -1.15, "ωB97M-V": -1.28, "spread": "0.32 eV (29%)"}, "vibrations": "calculated", "log10_prefactor_per_second_at_250_C": 13.8, "notes_on_the_results": {"doubts": ["By r²SCAN+rVV10 at 250 °C its product mostly falls back, so its rate rests on the assumed further step, and would be higher if that is quicker.", "A path with a saddle 0.14 eV lower was passed over, for its poorer product or its other stages."]}}, "other_reactions": [{"equation": "Mo(cht)(CO)₃ → Mo(cht)(CO)₂* + CO", "r²SCAN+rVV10": {"reaction_energy_with_the_by_product_in_the_gas_eV": 0.73}}]}}, "inhibitor_on_the_clean_surfaces": {"W(110)": {"whole_molecule": {"held_by": "1 bond between its O and the face's W", "shortest_distances_Å": {"its O to the face's W": 2.05}, "its_most_stretched_bond": "O–H, by 4%", "bader_charge_of_the_bound_molecule_e": -0.1, "binding_energy_eV": {"r²SCAN+rVV10": -2.02, "rev-vdW-DF2": -1.74, "optB88-vdW": -1.84, "spread": "0.28 eV (14%)"}, "vibrations": "calculated", "desorption": {"log10_prefactor_per_second_at_250_C": 19.5, "log10_rate_constant_per_second": {"r²SCAN+rVV10": [-4.1, 0.4, 3.4], "rev-vdW-DF2": [-0.9, 3.0, 5.6], "optB88-vdW": [-2.0, 2.1, 4.9], "spread": [3.2, 2.6, 2.2]}}}, "fastest_reaction_by_r²SCAN+rVV10_at_250_C": {"equation": "BuPO₃H₂ → O₂P(OH)Bu* + H*, by O–H scission", "doubts": ["Some of these results are doubtful; see the notes after them."], "sort": "scission of its O–H bond", "lengths_at_its_top_Å": {"O–H, parting": 1.14}, "bader_charge_of_the_gas's_atoms_at_its_end_e": -1.26, "reaction_energy_eV": {"r²SCAN+rVV10": -3.89, "rev-vdW-DF2": -3.4, "optB88-vdW": -3.48, "spread": "0.49 eV (13%)"}, "vibrations": "calculated", "notes_on_the_results": {"doubts": ["Its reaction energy is that of a lower form of the product, to which no way was calculated."]}}, "other_reactions": [{"equation": "BuPO₃H₂ → C₄H₁₀O₃P* + H*, by C–H scission", "doubts": ["Some of these results are doubtful; see the notes after them."], "r²SCAN+rVV10": {"reaction_energy_eV": -2.58}, "notes_on_the_results": {"doubts": ["Its reaction energy is that of a lower form of the product, to which no way was calculated."]}}]}, "SiO₂": {"cell": "1.45 nm², 101 atoms before the gas, 1×1 k-points and 540 eV", "whole_molecule": {"held_by": "2 hydrogen bonds between its O and the face's H and 2 hydrogen bonds between its H and the face's O", "shortest_distances_Å": {"its O to the face's H": 1.61, "its H to the face's O": 1.77}, "bader_charge_of_the_bound_molecule_e": 0.02, "binding_energy_eV": {"r²SCAN+rVV10": -1.62, "rev-vdW-DF2": -1.52, "optB88-vdW": -1.73, "HSE06-D3(BJ)": -1.7, "ωB97M-V": -1.57, "spread": "0.21 eV (13%)"}, "vibrations": "calculated", "desorption": {"log10_prefactor_per_second_at_250_C": 20.7, "log10_rate_constant_per_second": {"r²SCAN+rVV10": [2.3, 5.8, 8.2], "rev-vdW-DF2": [3.5, 6.8, 9.0], "optB88-vdW": [1.0, 4.8, 7.3], "HSE06-D3(BJ)": [1.3, 5.0, 7.5], "ωB97M-V": [2.9, 8.6]}}}, "fastest_reaction_by_r²SCAN+rVV10_at_250_C": {"equation": "OH* + BuPO₃H₂ → O₂P(OH)Bu* + H₂O", "sort": "condensation of its O–H with the face's O–H group", "lengths_at_its_top_Å": {"O–H, parting": 1.57, "Si–O, parting": 2.0, "H–O, forming": 1.0, "Si–O, forming": 1.71}, "reaction_energy_with_the_by_product_in_the_gas_eV": {"r²SCAN+rVV10": -0.85, "rev-vdW-DF2": -0.8, "optB88-vdW": -0.96, "HSE06-D3(BJ)": -0.97, "ωB97M-V": -0.88, "spread": "0.17 eV (20%)"}, "the_same_with_the_product_settled_to_a_lower_form_which_the_rates_do_not_use_eV": {"r²SCAN+rVV10": -1.06, "rev-vdW-DF2": -1.01, "optB88-vdW": -1.19, "HSE06-D3(BJ)": -1.18, "ωB97M-V": -1.04, "spread": "0.18 eV (17%)"}, "desorption_barrier_of_the_by_product_eV": {"r²SCAN+rVV10": 0.46, "rev-vdW-DF2": 0.36, "optB88-vdW": 0.41, "HSE06-D3(BJ)": 0.38, "ωB97M-V": 0.41, "spread": "0.10 eV (22%)"}, "vibrations": "calculated", "log10_prefactor_per_second_at_250_C": 12.1}, "other_reactions": [{"equation": "BuPO₃H₂ → O₂P(OH)Bu* + H*, by O–H scission, opening one of the face's Si–O bonds", "doubts": ["Some of these results are doubtful; see the notes after them."], "r²SCAN+rVV10": {"reaction_energy_eV": -1.45}, "notes_on_the_results": {"doubts": ["At 250 °C its product mostly falls back.", "Its top has no imaginary vibration among the atoms that were moved, so it's very flat, or needs more of the face to move.", "Its reaction energy is that of a lower form of the product, to which no way was calculated."]}}]}}, "inhibitor_layers": {"W(110)": {"form": "a layer of PC₄H₁₀O₃ from BuPO₃H₂, held by O–W bonds (BuPO₃H₂ → PC₄H₁₀O₃* + ½ H₂)", "doubts": ["Some of these results are doubtful; see the notes after them."], "molecules_in_the_cell": 8, "molecules_per_nm2": 5.4, "height_Å": 8.8, "bonds_to_the_face": {"O–W": {"for_each_molecule": 2.2, "mean_Å": 2.17}}, "share_of_the_face_hidden_from_above": 1.0, "widest_opening_from_above_Å": 0.1, "widest_opening_with_one_missing_Å": 0.1, "energy_of_adding_the_first_eV": {"r²SCAN+rVV10": -2.98, "rev-vdW-DF2": -2.68, "optB88-vdW": -2.82, "spread": "0.30 eV (10%)"}, "loss_by_heat": {"equation": "PC₄H₁₁O₃* → PC₄H₁₀O₂* + HO*", "doubts": ["An acid's layer on a metal may also decompose by C–H scission, which wasn't searched, and so may go far sooner than this.", "Some of these results are doubtful; see the notes after them."], "vibrations": "estimated", "notes_on_the_results": {"doubts": ["By r²SCAN+rVV10 at 250 °C its product mostly falls back, so its rate of crossing is an upper limit on its decomposing by this path.", "Its top has no imaginary vibration among the atoms that were moved, so it's very flat, or needs more of the face to move.", "In PC₄H₁₁O₃* → PC₄H₁₀O₂* + HO* nothing was followed to the gas. Its products lie where the path ended, which may be far above their lowest places. So the molecule may decompose nearly as fast as it crosses that top."]}}, "loss_by_H₂": {"equation": "C₄H₁₀O₃P* + H₂ → BuPO₃H₂ + H*", "doubts": ["Some of these results are doubtful; see the notes after them."], "note": "In r²SCAN+rVV10 its top is crossed far faster than this, and the rate is set by the escape of what leaves.", "reaction_energy_with_the_by_product_adsorbed_eV": {"r²SCAN+rVV10": 0.96, "rev-vdW-DF2": 0.96, "optB88-vdW": 1.06, "spread": "0.10 eV (10%)"}, "the_same_with_the_product_settled_to_a_lower_form_which_the_rates_do_not_use_eV": {"rev-vdW-DF2": 2.22, "optB88-vdW": 2.64}, "vibrations": "calculated", "notes_on_the_results": {"doubts": ["The layer is crowded, in that its weakest molecule gains 0.5 eV less than a lone one in r²SCAN+rVV10. Any one molecule's loss can relieve that, so a fast loss may only thin the layer."]}}, "notes_on_the_results": {"doubts": ["The program warned of the cell with 8 molecules (density in vacuum).", "The program warned of the cell with 9 molecules (density in vacuum)."]}}, "SiO₂": {"form": "a layer of PC₄H₁₀O₃ from BuPO₃H₂, held by O–Si bonds, in place of some of the face's OH (BuPO₃H₂ + OH* → PC₄H₁₀O₃* + H₂O)", "molecules_in_the_cell": 5, "molecules_per_nm2": 3.4, "height_Å": 6.0, "bonds_to_the_face": {"O–Si": {"for_each_molecule": 1.0, "mean_Å": 1.62}}, "hydrogen_bonds": {"the face's O–H to its O": {"for_each_molecule": 0.2, "mean_Å": 1.59}, "its O–H to the face's O": {"for_each_molecule": 0.2, "mean_Å": 1.89}}, "share_of_the_face_hidden_from_above": 0.88, "widest_opening_from_above_Å": 2.2, "widest_opening_with_one_missing_Å": 2.9, "face's_protons_left_in_the_cell": {"O–H": 1}, "energy_of_adding_the_first_eV": {"r²SCAN+rVV10": -1.03, "rev-vdW-DF2": -1.0, "optB88-vdW": -1.17, "HSE06-D3(BJ)": -1.16, "ωB97M-V": -1.01, "spread": "0.17 eV (17%)"}, "loss_by_heat": {"equation": "C₄H₁₀O₃P* + H* → BuPO₃H₂", "doubts": ["Some of these results are doubtful; see the notes after them."], "note": "In r²SCAN+rVV10 its top is crossed far faster than this, and the rate is set by the escape of what leaves.", "reaction_energy_with_the_by_product_in_the_gas_eV": {"r²SCAN+rVV10": 3.76, "rev-vdW-DF2": 3.46, "optB88-vdW": 3.73, "HSE06-D3(BJ)": 3.72, "ωB97M-V": 3.72, "spread": "0.30 eV (8%)"}, "vibrations": "calculated", "notes_on_the_results": {"doubts": ["The layer is crowded, in that its weakest molecule gains 0.4 eV less than a lone one in r²SCAN+rVV10. Any one molecule's loss can relieve that, so a fast loss may only thin the layer.", "At the end of the path of C₄H₁₀O₃P* + H* → BuPO₃H₂, what should leave has given a proton away, and is still bonded to the face's Si. So that state isn't the equation's products, and no energy is given for those on the surface."]}}, "loss_by_H₂": {"equation": "C₄H₁₀O₃P* + H₂ → BuPO₃H₂ + H*", "doubts": ["Some of these results are doubtful; see the notes after them."], "vibrations": "calculated", "notes_on_the_results": {"doubts": ["The layer is crowded, in that its weakest molecule gains 0.4 eV less than a lone one in r²SCAN+rVV10. Any one molecule's loss can relieve that, so a fast loss may only thin the layer."]}}}}, "precursor_on_a_full_layer": {"W(110)": {"note": "These take the layer as given, though r²SCAN+rVV10 doesn't show it to stay at 150 or 250 or 350 °C.", "cell": "1.48 nm², with 228 atoms in the slab and its layer, 2×2 k-points and a cutoff of 540 eV", "whole_molecule": {"held_by": "no bond or hydrogen bond, going by distances", "shortest_distances_Å": {"its H to an inhibitor's H": 2.23}, "height_of_its_Mo_above_the_undisturbed_layer's_highest_heavy_atom_Å": 2.3, "bader_charge_of_the_bound_molecule_e": -0.26, "binding_energy_eV": {"r²SCAN+rVV10": -0.67, "rev-vdW-DF2": -0.55, "optB88-vdW": -0.81, "spread": "0.26 eV (39%)"}, "vibrations": "estimated", "desorption": {"log10_prefactor_per_second_at_250_C": 17.9, "log10_rate_constant_per_second": {"r²SCAN+rVV10": [11.3, 12.6, "at once"], "rev-vdW-DF2": [12.7, "at once", "at once"], "optB88-vdW": [9.6, 11.3, 12.3], "spread": [3.1, null, null]}}}}, "SiO₂": {"cell": "1.45 nm², with 181 atoms in the slab and its layer, 1×1 k-points and a cutoff of 540 eV", "whole_molecule": {"held_by": "no bond or hydrogen bond, going by distances", "shortest_distances_Å": {"its H to an inhibitor's O": 2.38}, "height_of_its_Mo_above_the_undisturbed_layer's_highest_heavy_atom_Å": 0.4, "bader_charge_of_the_bound_molecule_e": -0.01, "binding_energy_eV": {"r²SCAN+rVV10": -0.76, "rev-vdW-DF2": -0.68, "optB88-vdW": -0.98, "HSE06-D3(BJ)": -0.78, "ωB97M-V": -0.82, "spread": "0.30 eV (39%)"}, "vibrations": "estimated", "desorption": {"log10_prefactor_per_second_at_250_C": 17.9, "log10_rate_constant_per_second": {"r²SCAN+rVV10": [11.5, 12.8, "at once"], "rev-vdW-DF2": [12.4, "at once", "at once"], "optB88-vdW": [9.0, 10.7, 11.8], "HSE06-D3(BJ)": [11.3, 12.6, "at once"], "ωB97M-V": [10.8, 12.2, 13.1], "spread": [3.4, null, null]}}}, "fastest_reaction_by_r²SCAN+rVV10_at_250_C": {"equation": "[C₄H₁₀O₃P]* + Mo(cht)(CO)₃ → [C₄H₁₀O₃P]Mo(cht)(CO)₂* + CO, where the inhibitor's group is in square brackets", "doubts": ["Some of these results are doubtful; see the notes after them."], "sort": "an attack at a lone pair of the inhibitor's O", "lengths_at_its_top_Å": {"Mo–C, parting": 2.81, "Mo–O, forming": 2.31}, "reaction_energy_with_the_by_product_in_the_gas_eV": {"r²SCAN+rVV10": 0.9, "rev-vdW-DF2": 1.1, "optB88-vdW": 0.68, "HSE06-D3(BJ)": 0.92, "ωB97M-V": 0.41, "spread": "0.69 eV (77%)"}, "desorption_barrier_of_the_by_product_eV": {"r²SCAN+rVV10": 0.27, "rev-vdW-DF2": 0.25, "optB88-vdW": 0.35, "HSE06-D3(BJ)": 0.28, "ωB97M-V": 0.29, "spread": "0.10 eV (37%)"}, "vibrations": "estimated", "log10_prefactor_per_second_at_250_C": 13.2, "notes_on_the_results": {"doubts": ["Its saddle wasn't followed down to the reactants and the products."]}}, "other_reactions": [{"equation": "O–H* + Mo(cht)(CO)₃ → O–Mo(CO)₃(cht·H)*", "doubts": ["Some of these results are doubtful; see the notes after them."], "r²SCAN+rVV10": {"reaction_energy_eV": 1.09}, "notes_on_the_results": {"doubts": ["At 250 °C its product mostly falls back.", "Its saddle wasn't followed down to the reactants and the products.", "Other bonds changed too, or an inhibitor was pushed up, and the energies include that."]}}]}}, "precursor_on_a_layer_with_one_molecule_missing": {"W(110)": {"note": "These take the layer as given, though r²SCAN+rVV10 doesn't show it to stay at 150 or 250 or 350 °C.", "cell": "1.48 nm², with 210 atoms in the slab and its layer, 2×2 k-points and a cutoff of 540 eV", "whole_molecule": {"held_by": "no bond or hydrogen bond, going by distances", "shortest_distances_Å": {"its O to an inhibitor's H": 2.42}, "height_of_its_Mo_above_the_undisturbed_layer's_highest_heavy_atom_Å": 1.9, "bader_charge_of_the_bound_molecule_e": -0.32, "binding_energy_eV": {"r²SCAN+rVV10": -0.75, "rev-vdW-DF2": -0.63, "optB88-vdW": -0.92, "spread": "0.29 eV (39%)"}, "vibrations": "estimated", "desorption": {"log10_prefactor_per_second_at_250_C": 17.9, "log10_rate_constant_per_second": {"r²SCAN+rVV10": [10.3, 11.8, 12.7], "rev-vdW-DF2": [11.8, 13.0, "at once"], "optB88-vdW": [8.3, 10.2, 11.4], "spread": [3.5, 2.8, null]}}}, "notes_on_the_results": {"doubts": ["The search met a form of the layer that lies 0.16 eV below the one that it was given, and its energies count from that.", "The search took the layer to a still lower form. Relaxed alone in r²SCAN+rVV10, it lies 0.10 eV lower for the bound precursor, and that energy counts from it. No barrier to the layer's change was calculated."]}}, "SiO₂": {"cell": "1.45 nm², with 165 atoms in the slab and its layer, 1×1 k-points and a cutoff of 540 eV", "doubts": ["Some of these results are doubtful; see the notes after them."], "whole_molecule": {"held_by": "no bond or hydrogen bond, going by distances", "shortest_distances_Å": {"its H to an inhibitor's O": 2.22}, "height_of_its_Mo_above_the_undisturbed_layer's_highest_heavy_atom_Å": -2.1, "bader_charge_of_the_bound_molecule_e": 0.0, "binding_energy_eV": {"r²SCAN+rVV10": -0.64, "rev-vdW-DF2": -0.58, "optB88-vdW": -1.03, "HSE06-D3(BJ)": -0.71, "ωB97M-V": -0.78, "spread": "0.45 eV (70%)"}, "vibrations": "estimated", "desorption": {"log10_prefactor_per_second_at_250_C": 17.9, "log10_rate_constant_per_second": {"r²SCAN+rVV10": [11.6, 12.9, "at once"], "rev-vdW-DF2": [12.4, "at once", "at once"], "optB88-vdW": [7.0, 9.1, 10.5], "HSE06-D3(BJ)": [10.8, 12.1, 13.1], "ωB97M-V": [10.0, 11.5, 12.5], "spread": [5.4, null, null]}}}, "fastest_reaction_by_r²SCAN+rVV10_at_250_C": {"equation": "[C₄H₁₀O₃P]* + Mo(cht)(CO)₃ → [C₄H₁₀O₃P]Mo(cht)(CO)₂* + CO, where the inhibitor's group is in square brackets", "doubts": ["Some of these results are doubtful; see the notes after them."], "sort": "an attack at a lone pair of the inhibitor's O", "lengths_at_its_top_Å": {"Mo–C, parting": 2.63, "Mo–O, forming": 2.31}, "reaction_energy_with_the_by_product_in_the_gas_eV": {"r²SCAN+rVV10": 0.52, "rev-vdW-DF2": 0.58, "optB88-vdW": 0.19, "HSE06-D3(BJ)": 0.41, "ωB97M-V": 0.11, "spread": "0.47 eV (90%)"}, "desorption_barrier_of_the_by_product_eV": {"r²SCAN+rVV10": 0.11, "rev-vdW-DF2": 0.11, "optB88-vdW": 0.14, "HSE06-D3(BJ)": 0.13, "ωB97M-V": 0.07, "spread": "0.07 eV (64%)"}, "vibrations": "calculated and estimated", "log10_prefactor_per_second_at_250_C": 13.2, "notes_on_the_results": {"doubts": ["Its saddle wasn't followed down to the reactants and the products."]}}, "other_reactions": [{"equation": "O–H* + Mo(cht)(CO)₃ → O–Mo(CO)₃(cht·H)*", "r²SCAN+rVV10": {"reaction_energy_eV": 0.48}, "notes_on_the_results": {"doubts": ["At 250 °C its product mostly falls back."]}}], "notes_on_the_results": {"doubts": ["D3's coefficients for Mo switch near these structures, by a step of about 0.11 eV for each such atom, so HSE06-D3(BJ)'s values are less sure."]}}}, "comparison": {"about": "These are calculated steps on ideal slabs, and no forecast of whether or where a film grows, even where the methods agree. A rule that we built on such steps called 22 of 50 published cases of selective deposition rightly (44%), where always saying “no selectivity” gets 25. What follows comes from the same states as the rates above. The precursor's uptake is how often an empty site gains it for at least a second. Where the bound molecule stays that long, every collision is assumed to count, less any that a calculated saddle before that state turns back. Otherwise it's the collisions times the chance of its likeliest reaction that leaves its central atom there. It has a range where a product can fall back or carry that atom off, or where the whole molecule, if it ignored its neighbours, would fill most sites but leaves within a second, as the further step that uses that state up takes a second or no time. Where r²SCAN+rVV10 has a by-product leave within that second, its calculated exit is the further step, and gives no range. By our own criterion the inhibitor stays where a lone molecule takes the layer's form within 100 s at 100 Pa, and then can't return to the gas within a second. A form that loses an H to a metal, or an acidic one to a bare metallic nitride's N or a metal's adsorbed O (whose hop to the metal is assumed), stays instead unless it's over 0.2 eV uphill in free energy, with that H adsorbed or gone as H₂ at 0.1 Pa, and always where we lack the H's energy. The layer is then taken to be complete, unless heat removes one of its molecules, or takes one over the top of a scission on a metal (other than a β hydrogen's), within a second, which may only thin it, and the precursor then has no rate. Nor has it where a form that wouldn't last crosses such a top, or loses one of two fragments other than H, sooner than it returns to the gas. Otherwise, where no form stays the surface is taken to be clean, though a few molecules may still break there, and where only another form does, whose layer wasn't calculated, the precursor has no rate. A layer is full by our own cut-off on what a further molecule gains, and a missing molecule's site is as it was before the inhibitor came. Further bonds, cross-links and reactions of a molecule's leftover ligands are left out, and only a few sorts of loss were searched. A form that has given off a by-product is assumed not to return, though on a hydroxylated oxide it might, by taking a neighbouring OH's proton.", "the_inhibitor's_fate": {"W(110)": {"note": "These leave out a possible way of decomposing, which wasn't searched.", "r²SCAN+rVV10": ["thins or decomposes", "thins or decomposes", "thins or decomposes"], "rev-vdW-DF2": ["thins or decomposes", "thins or decomposes", "thins or decomposes"], "optB88-vdW": ["thins or decomposes", "thins or decomposes", "thins or decomposes"]}, "SiO₂": {"r²SCAN+rVV10": ["stays", "stays", "stays"], "rev-vdW-DF2": ["stays", "stays", "stays"], "optB88-vdW": ["stays", "stays", "stays"], "HSE06-D3(BJ)": ["stays", "stays", "stays"], "ωB97M-V": ["stays", "stays", "stays"]}}, "log10_of_the_precursor's_uptake_on_W(110)_over_that_on_SiO₂": {"without the inhibitor": {"r²SCAN+rVV10": [6.4, "5.8 to 8.5", "5.7 to 10.0"], "rev-vdW-DF2": ["5.8 to 7.6", "5.8 to 9.6", "5.7 to 11.0"], "optB88-vdW": ["0.0 to 3.7", "2.8 to 6.5", "3.2 to 8.3"], "spread": [6.4, 3.1, 2.7]}}, "at_250_C": {"without the inhibitor": "By r²SCAN+rVV10, on W(110) the precursor binds by 6.6 eV and stays, and is assumed to be taken up at every collision, which is an upper limit, as any barrier on its way in is left out. On W(110) its bound state already has a bond far longer than in the gas, and so is partly reacted. On SiO₂ the precursor is taken up by reacting (O–H* + Mo(cht)(CO)₃ → O–Mo(CO)₃(cht·H)*), at about 10^-4 s⁻¹, or at about 10^-2 s⁻¹ if that product, which can fall back, is used up at once. On SiO₂ that reaction may have an easier way than the one that is given, so the rate may be too low. Its calculated uptake is at least tenfold faster on W(110) by all 3 methods."}}, "run_times": {"about": "Measured hours of all the calculations that this pair draws on, most of which other records share. A card is a GPU.", "programs": ["dft", "dft", "PET-MAD-S 1.6.0", "dft-python", "simple-dftd3 1.7"], "r²SCAN+rVV10": {"core_hours": 2317.32}, "rev-vdW-DF2": {"core_hours": 227.46}, "optB88-vdW": {"core_hours": 255.5}, "HSE06-D3(BJ)": {"core_hours": 41.47, "card_hours": 0.19}, "ωB97M-V": {"core_hours": 268.01, "card_hours": 0.39}, "searches, and other runs": {"core_hours": 1267.42, "card_hours": 0.34}}}